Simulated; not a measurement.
{"material": "amorphous SiO₂/largely crystalline HfO₂ with an oxide layer of 75% Th and 25% Ge", "family": "dipole layers between amorphous silica and largely crystalline hafnia", "design": {"dopant": "Ge", "codopant": "Th", "share": 75}, "added_cations_1e14_per_cm2": {"Ge": 1.81, "Th": 5.44}, "method": "Learned potentials made this structure. NEP89 quenched the two films, and PET-MAD relaxed them, and then, with every mass set to 25 u, melted the middle of the stack at 5000 K, held it at 3200 K for 4.5 ps, cooled it to 1400 K in 9 ps and then to 100 K, and relaxed it. r²SCAN at 500 eV (PAW, Γ point, dipole correction) then relaxed it for up to 12 steps, towards 0.12 eV/Å. Atoms tagged 0 stayed where the potentials put them, and those tagged 2 moved as one body. The undoped stacks' and crystalline oxides' values were calculated beforehand in the DFT code, with the same PAW files. A threshold shift is the vacuum step of a blank, which is the same stack with a layer of HfO₂, less this stack's.", "check_against_measurements": "This method missed its check: for six elements, differences between mean shifts were 0.32 V off, where 0.25 was allowed and predicting no change gives 0.44. That supports a large change's direction, and not its size. The other quantities are unchecked. No measured shift was compared for Ge. No measured shift was compared for Th.", "limits": "There is no silicon channel, gate metal or fixed charge, and the layer was put at the interface by hand. The potentials have no explicit long-range electrostatics. PET-MAD's energies favour large dipoles more than r²SCAN's do, so it probably exaggerates differences between layers. The slab's free faces can set its gap. The melt's height is fixed by an assumed volume for each oxide, which the added thickness mostly repeats.", "note": "This is one small glass. Its step scatters from glass to glass by 0.6 to 1.2 V, depending on the layer, so only the mean of many is a prediction. A state's shares are as the DFT code divides it among the atoms, and another division would give other shares.", "zero_of_the_shifts": "The blank only adds HfO₂ to HfO₂, which should shift nothing, yet its vacuum step lies 0.26 ± 0.05 V from that of the stack with no layer, for an unknown cause. So the zero of these shifts is unsure by about that much, and those from the blank were mostly more negative than the measured ones.", "threshold_shift_of_all_cells_V": {"mean": -0.305, "standard_error": 0.062, "cells": 126, "mean_from_the_stack_with_no_layer": -0.036}, "r2SCAN": {"vacuum_step_hafnia_less_silica_eV": -2.561, "slab_gap_eV": 2.764, "highest_filled_state_shares": {"O": 0.93, "Si": 0.02, "Hf": 0.0, "Th": 0.05, "Ge": 0.0}, "lowest_empty_state_shares": {"O": 0.39, "Si": 0.0, "Hf": 0.61, "Th": 0.0, "Ge": 0.0}, "threshold_shift_V": 1.017, "largest_force_left_eV_per_angstrom": 0.047, "dopants": {"Ge": {"effective_coordination_number": 3.92, "oxygen_bond_angstrom": 1.749, "share_of_its_oxygens_on_Si": 0.12, "share_of_its_oxygens_on_Hf": 0.5}, "Th": {"effective_coordination_number": 4.75, "oxygen_bond_angstrom": 2.278, "share_of_its_oxygens_on_Si": 0.63, "share_of_its_oxygens_on_Hf": 0.3}}, "Si_O_Si_bridges": 38, "oxygens_on_one_Si": 20, "O_O_bonds": 0}, "structure_from_the_learned_potentials": {"cell_angstrom": [10.5, 10.5, 30.0], "elements": "O Si Si Si O O O Si O O O O O O O Si O O Si Si O O Si O O Si O O Si O Si O Si O Si O O O Si O O O O O Si Si O O O Si O O O O Si O O Si O O O O O Si O Si O Si Si Si O O O O O Hf O Hf O O Hf Hf Hf Hf Hf O O O Hf O O O O Hf O Hf O O O O O O O O O O O O O Hf O Hf Hf O Hf Hf O O O O Hf Hf O O O Hf O O Hf O Hf Hf Hf O O O Hf O O O O Hf O O O O O O O O Th Th Th O O O O O Ge Ge O O Th Th O Th O O", "tags": "111010100110101011000100100011101000011111101111011010101000010100111010111121111111212121222221221212221222122122211111211122211122221122122121111111111111111111111111", "positions_angstrom": [[3.124, 10.014, 11.88], [7.387, 8.453, 10.48], [2.662, 8.786, 10.881], [6.634, 8.382, 7.637], [6.755, 2.024, 15.13], [3.826, 2.789, 8.952], [0.105, 6.762, 11.072], [9.465, 2.589, 8.405], [0.504, 2.255, 7.941], [8.794, 6.254, 12.827], [1.168, 8.917, 10.127], [0.215, 10.23, 7.898], [6.565, 9.27, 11.563], [9.564, 5.928, 6.217], [3.511, 2.856, 11.473], [0.152, 10.073, 6.263], [0.91, 2.984, 15.136], [9.294, 1.445, 14.444], [8.408, 1.641, 5.968], [4.251, 2.934, 7.412], [5.741, 6.997, 7.639], [5.951, 6.482, 15.369], [5.97, 5.375, 7.56], [7.142, 5.053, 6.496], [7.104, 6.872, 10.405], [5.689, 0.572, 6.23], [8.088, 7.968, 7.094], [10.138, 7.206, 8.528], [10.414, 2.977, 11.246], [7.058, 8.229, 18.71], [6.211, 5.512, 10.456], [8.391, 1.663, 7.603], [2.638, 2.645, 10.185], [6.766, 9.087, 9.079], [2.854, 0.858, 6.276], [1.548, 0.157, 5.604], [4.211, 0.313, 5.56], [1.747, 1.259, 10.004], [10.364, 7.941, 9.993], [8.642, 8.353, 15.572], [6.876, 4.666, 11.675], [10.231, 6.256, 15.705], [1.279, 3.663, 10.513], [4.683, 4.481, 7.113], [10.103, 7.786, 15.205], [4.459, 5.81, 15.028], [9.353, 3.947, 11.938], [9.541, 2.301, 10.013], [3.076, 2.492, 6.351], [0.367, 1.813, 14.112], [0.961, 5.458, 13.128], [6.43, 4.784, 8.996], [8.996, 8.72, 10.41], [9.149, 4.119, 8.008], [8.154, 4.779, 12.65], [2.651, 0.53, 7.886], [3.853, 8.997, 9.784], [9.586, 7.378, 6.994], [9.504, 0.503, 5.569], [8.792, 3.213, 5.569], [6.974, 1.133, 5.379], [4.645, 5.681, 10.632], [6.045, 9.573, 6.724], [8.242, 1.592, 15.625], [5.433, 1.809, 7.267], [8.686, 4.574, 6.514], [0.453, 2.07, 12.509], [1.402, 10.25, 15.967], [10.394, 6.57, 12.68], [1.196, 0.878, 8.52], [1.144, 0.437, 14.539], [10.424, 8.464, 6.097], [8.371, 2.703, 20.977], [3.051, 0.885, 19.255], [1.31, 2.598, 20.879], [8.384, 6.627, 19.118], [10.109, 1.317, 22.806], [2.97, 3.779, 20.179], [4.878, 7.87, 20.662], [3.413, 5.755, 19.688], [5.13, 1.466, 19.276], [10.093, 4.003, 20.496], [10.182, 9.158, 20.527], [6.556, 9.198, 20.448], [6.609, 5.096, 24.194], [10.163, 5.36, 18.87], [4.86, 9.048, 24.558], [8.003, 5.819, 17.351], [4.86, 7.68, 23.088], [1.33, 5.08, 20.716], [3.104, 3.846, 22.608], [6.608, 6.564, 22.8], [10.112, 3.845, 22.611], [10.108, 5.094, 24.197], [3.107, 1.316, 22.803], [8.349, 1.521, 18.506], [4.856, 3.799, 24.559], [1.361, 9.045, 24.56], [1.76, 6.217, 17.463], [10.108, 6.564, 22.804], [4.913, 2.901, 20.956], [1.361, 3.798, 24.571], [1.358, 0.987, 24.621], [8.358, 0.991, 24.62], [6.841, 2.893, 18.811], [8.355, 6.243, 24.618], [6.616, 3.843, 22.611], [4.86, 0.989, 24.613], [4.23, 3.239, 18.649], [4.859, 2.43, 23.087], [6.616, 9.093, 22.605], [1.032, 1.358, 19.168], [1.358, 7.679, 23.085], [1.358, 6.241, 24.618], [8.359, 7.682, 23.086], [2.787, 7.882, 16.863], [8.118, 0.434, 16.774], [8.414, 5.253, 20.646], [8.661, 2.87, 16.616], [1.355, 7.939, 21.016], [10.109, 10.342, 24.191], [3.011, 9.545, 20.468], [1.257, 10.458, 20.716], [4.408, 5.175, 13.588], [3.11, 6.565, 22.804], [6.611, 10.345, 24.19], [10.111, 9.094, 22.604], [4.063, 1.759, 14.755], [6.79, 3.958, 20.534], [8.332, 8.173, 20.952], [1.358, 2.432, 23.094], [8.361, 2.434, 23.092], [3.108, 10.341, 24.19], [8.364, 3.799, 24.569], [5.755, 1.167, 12.55], [0.03, 7.9, 13.651], [3.108, 5.094, 24.195], [6.612, 1.316, 22.8], [9.715, 0.216, 19.33], [4.86, 6.241, 24.621], [8.362, 9.048, 24.561], [1.341, 6.603, 19.399], [3.108, 9.093, 22.603], [4.86, 10.378, 20.651], [0.728, 8.718, 16.079], [5.051, 1.065, 17.381], [5.889, 9.922, 14.901], [7.009, 0.413, 19.561], [1.041, 0.812, 17.158], [4.68, 7.462, 17.7], [4.928, 0.128, 10.822], [3.377, 2.34, 16.678], [6.844, 4.419, 16.098], [1.793, 3.306, 18.371], [2.531, 8.395, 18.881], [6.233, 5.705, 19.519], [10.108, 7.81, 19.055], [9.936, 2.736, 18.872], [5.524, 1.009, 14.224], [4.821, 6.699, 19.278], [7.784, 4.33, 14.167], [4.476, 4.509, 16.084], [6.647, 8.549, 16.315], [0.193, 4.453, 16.779], [2.68, 7.398, 11.68], [2.928, 5.251, 11.968], [2.933, 9.821, 16.265], [3.363, 6.948, 15.253]]}, "structure_after_r2SCAN": {"cell_angstrom": [10.5, 10.5, 30.0], "elements": "O Si Si Si O O O Si O O O O O O O Si O O Si Si O O Si O O Si O O Si O Si O Si O Si O O O Si O O O O O Si Si O O O Si O O O O Si O O Si O O O O O Si O Si O Si Si Si O O O O O Hf O Hf O O Hf Hf Hf Hf Hf O O O Hf O O O O Hf O Hf O O O O O O O O O O O O O Hf O Hf Hf O Hf Hf O O O O Hf Hf O O O Hf O O Hf O Hf Hf Hf O O O Hf O O O O Hf O O O O O O O O Th Th Th O O O O O Ge Ge O O Th Th O Th O O", "tags": "111010100110101011000100100011101000011111101111011010101000010100111010111121111111212121222221221212221222122122211111211122211122221122122121111111111111111111111111", "positions_angstrom": [[3.175, 10.007, 11.825], [7.444, 8.445, 10.458], [2.688, 8.776, 10.85], [6.634, 8.382, 7.637], [6.707, 1.994, 15.014], [3.826, 2.789, 8.952], [0.101, 6.75, 11.024], [9.465, 2.589, 8.405], [0.504, 2.255, 7.941], [8.859, 6.255, 12.845], [1.196, 8.914, 10.098], [0.215, 10.23, 7.898], [6.596, 9.198, 11.567], [9.564, 5.928, 6.217], [3.517, 2.848, 11.461], [0.152, 10.073, 6.263], [0.864, 2.989, 15.116], [9.28, 1.435, 14.397], [8.408, 1.641, 5.968], [4.251, 2.934, 7.412], [5.741, 6.997, 7.639], [5.869, 6.444, 15.3], [5.97, 5.375, 7.56], [7.142, 5.053, 6.496], [7.238, 6.854, 10.346], [5.689, 0.572, 6.23], [8.088, 7.968, 7.094], [10.138, 7.206, 8.528], [10.435, 2.973, 11.223], [6.932, 8.282, 18.6], [6.292, 5.535, 10.448], [8.391, 1.663, 7.603], [2.647, 2.617, 10.181], [6.766, 9.087, 9.079], [2.854, 0.858, 6.276], [1.548, 0.157, 5.604], [4.211, 0.313, 5.56], [1.752, 1.241, 10.008], [10.385, 7.954, 9.968], [8.585, 8.403, 15.377], [6.939, 4.683, 11.678], [10.146, 6.304, 15.6], [1.291, 3.652, 10.48], [4.683, 4.481, 7.113], [10.051, 7.824, 15.077], [4.363, 5.803, 14.962], [9.405, 3.947, 11.947], [9.533, 2.299, 10.016], [3.076, 2.492, 6.351], [0.35, 1.818, 14.073], [1.019, 5.455, 13.078], [6.43, 4.784, 8.996], [9.037, 8.769, 10.386], [9.149, 4.119, 8.008], [8.216, 4.787, 12.652], [2.651, 0.53, 7.886], [3.872, 8.941, 9.736], [9.586, 7.378, 6.994], [9.504, 0.503, 5.569], [8.792, 3.213, 5.569], [6.974, 1.133, 5.379], [4.742, 5.774, 10.661], [6.045, 9.573, 6.724], [8.184, 1.572, 15.539], [5.433, 1.809, 7.267], [8.686, 4.574, 6.514], [0.476, 2.057, 12.478], [1.324, 10.252, 15.928], [10.458, 6.568, 12.631], [1.196, 0.878, 8.52], [1.149, 0.459, 14.501], [10.424, 8.464, 6.097], [8.193, 2.759, 20.904], [2.894, 0.926, 19.172], [1.14, 2.648, 20.803], [8.227, 6.649, 19.009], [9.934, 1.394, 22.712], [2.803, 3.829, 20.068], [4.727, 7.911, 20.569], [3.266, 5.794, 19.628], [4.964, 1.511, 19.184], [9.934, 4.051, 20.398], [10.008, 9.205, 20.423], [6.399, 9.243, 20.332], [6.434, 5.173, 24.1], [10.016, 5.405, 18.787], [4.686, 9.125, 24.465], [7.877, 5.809, 17.26], [4.686, 7.757, 22.994], [1.167, 5.134, 20.633], [2.93, 3.922, 22.514], [6.434, 6.64, 22.706], [9.938, 3.922, 22.517], [9.934, 5.171, 24.103], [2.932, 1.393, 22.709], [8.187, 1.543, 18.404], [4.681, 3.876, 24.465], [1.187, 9.121, 24.466], [1.631, 6.24, 17.389], [9.933, 6.641, 22.71], [4.756, 2.953, 20.872], [1.186, 3.875, 24.477], [1.183, 1.064, 24.527], [8.184, 1.068, 24.526], [6.698, 2.956, 18.705], [8.181, 6.319, 24.524], [6.441, 3.92, 22.517], [4.685, 1.066, 24.519], [4.067, 3.286, 18.562], [4.685, 2.507, 22.993], [6.442, 9.17, 22.511], [0.864, 1.401, 19.08], [1.184, 7.756, 22.991], [1.183, 6.318, 24.524], [8.185, 7.758, 22.992], [2.685, 7.882, 16.769], [8.019, 0.417, 16.685], [8.254, 5.294, 20.547], [8.558, 2.852, 16.542], [1.181, 7.994, 20.926], [9.934, 10.418, 24.097], [2.852, 9.598, 20.358], [1.091, 10.497, 20.608], [4.381, 5.111, 13.553], [2.936, 6.642, 22.71], [6.437, 10.422, 24.096], [9.936, 9.171, 22.51], [4.008, 1.816, 14.675], [6.623, 4.003, 20.43], [8.165, 8.227, 20.871], [1.184, 2.509, 23.001], [8.186, 2.511, 22.998], [2.933, 10.418, 24.096], [8.189, 3.876, 24.475], [5.757, 1.128, 12.505], [0.088, 7.932, 13.559], [2.933, 5.17, 24.101], [6.438, 1.392, 22.706], [9.542, 0.262, 19.249], [4.686, 6.318, 24.527], [8.188, 9.125, 24.467], [1.186, 6.652, 19.31], [2.934, 9.17, 22.509], [4.702, 10.408, 20.553], [0.641, 8.734, 16.009], [4.942, 1.141, 17.297], [5.705, 9.914, 14.875], [6.847, 0.472, 19.485], [0.902, 0.797, 17.108], [4.566, 7.459, 17.603], [4.991, 0.057, 10.743], [3.239, 2.378, 16.568], [6.709, 4.362, 15.994], [1.62, 3.348, 18.294], [2.423, 8.4, 18.801], [6.089, 5.766, 19.448], [9.948, 7.851, 18.965], [9.76, 2.77, 18.805], [5.433, 0.99, 14.154], [4.664, 6.74, 19.192], [7.861, 4.32, 14.172], [4.328, 4.54, 16.059], [6.596, 8.509, 16.175], [0.034, 4.515, 16.697], [2.668, 7.398, 11.661], [2.968, 5.255, 11.862], [2.847, 9.838, 16.252], [3.285, 6.964, 15.163]]}, "run_times": ["melt and quench of 2 cells with the learned potential PET-MAD, 64 runs (168 atoms): 3,576 to 6,918 s each on 4 vCPUs (AMD EPYC, Intel Xeon).", "r²SCAN relaxation, 127 runs (168 atoms): 183 to 1,219 s each on 16 vCPUs (AMD EPYC, Intel Xeon).", "HSE06 single point, 4 runs (168 atoms): 518 to 1,259 s each on 16 vCPUs (AMD EPYC, Intel Xeon)."]}